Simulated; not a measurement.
{"formula": "Ba2SrWO6", "space_group": "R-3", "property": "point defect", "of": {"defect": "K on Ba's site"}, "method": {"name": "HSE06 supercell at one k-point, with the atoms held where r²SCAN left them after a search in PBEsol, and corrected for its size", "program": "VASP 6.6.1, with our DFT code for the band gap and the permittivities, and pydefect 0.10.1 for the correction", "known_error": "Only two deep acceptors' levels were checked, which were 0.06 and 0.13 eV deeper than measured; it binds localised holes less deeply than our study in r²SCAN, by up to 2 eV in the widest gaps."}, "notes": ["Charges from +1 to −1 were calculated, in a supercell of 60 atoms whose images lie 10.4 Å apart. There, at one mean-value k-point, away from Γ, VASP relaxed nine defect structures with PBEsol, and then, with r²SCAN, the best at each charge that the defect held. A relaxation stops, often at its first step in the second functional, once it is predicted to gain under 4 meV more in the first or 8 meV in the second, and that gain is counted. One that runs out of steps may have up to 50 meV left. The size correction (after Kumagai and Oba) uses a static permittivity of 21 to 43 by axis.", "This K has no valence electron left to give once the defect's charge is −1, so at +1 the further holes are on the host's atoms. Only the nearest neighbours are listed, so longer bonds may be left out.", "In such a compound of W, HSE06's gap may be too wide as well as too narrow, and the levels' depths err with it.", "The remaining notes are on the crystal's structure and ground state.", "In a wide-gap oxide of Ti, V, Nb, Ta, Mo or W, the gap in r²SCAN is typically 0 to 15% below the measured edge of absorption, by our tests."], "caution": "Some of these results are doubtful; see the notes after them.", "structure": {"cell": {"a": 6.125, "c": 14.634}, "sites": [["Ba", "6c", 0, 0, 0.2525], ["Sr", "3a", 0, 0, 0], ["W", "3b", 0, 0, 0.5], ["O", "18f", 0.0444, 0.4612, 0.2426]], "relaxed_in": "r²SCAN", "starting_structure": "a calculated one from the Materials Project"}, "values": {"host_band_gap_eV": 4.44, "stable_charges": [1, -1], "transition_levels": [{"charges": "+1/-1", "above_valence_band_eV": 1.1, "below_conduction_band_eV": 3.34}]}, "ground_state": {"method": "r²SCAN", "program": "our DFT code", "energy_above_hull_meV_per_atom": 0, "magnetic_order": "none"}, "notes_on_the_results": {"notes": ["VASP then ran HSE06 on three of the defect's structures and on the perfect cell, with the atoms held. Those are the states that were stable in r²SCAN or might become so, and the hybrid hasn't tested any other charge. The valence-band top is the perfect cell's highest level, moved by r²SCAN's step from its k-point to the true top, and the gap of 4.4 eV is HSE06's by our DFT code. These values leave out spin–orbit coupling, which narrows the ground state's gap by 0.02 eV.", "As the Fermi level rises through the gap, the defect's charge goes from +1 to −1. (+1/−1) lies 1.10 eV above the valence-band top and 3.34 eV below the conduction-band bottom. It takes more than one electron at once (negative U), and there the charge 0 lies 0.20 eV higher.", "Counting from the valence-band top, the study from r²SCAN's energies, in the same gap, has (+1/0) unsettled at 0.84 eV; (0/−1) at 1.16 eV. That study's energy at a charge of 0 isn't plain r²SCAN's, whose self-interaction tends to spread a carrier. The trapped hole's energy is taken from its orbital, as calculated in the same structure without that carrier.", "At a charge of −1, it has 10 O at 2.81 to 3.43 Å, where Ba had 10 O at 2.70 to 3.45 Å. At a charge of +1, it has 9 O at 2.68 to 3.14 Å, where Ba had 9 O at 2.70 to 3.12 Å (of which 1 O is now 3.37 Å away), and lies 0.3 Å off the site, and one O atom has moved 0.8 Å towards the defect's site, and two O have formed a bond of 1.50 Å.", "At a charge of +1, HSE06 leaves a force of 0.7 eV/Å, net of any in the perfect cell, on an atom, so that state might gain up to some tenths of an eV by relaxing. With self-interaction taken out, the study in r²SCAN traps a hole 1.16 eV from the valence-band top, at a charge of 0. Methods can differ by half an eV or more on such a carrier, even on one structure.", "Another form of this crystal is 1 meV per atom lower, so this one may be unstable to a distortion that this supercell can't hold."]}, "run_times": {"this_property": ["Our DFT code, r²SCAN single point (10 atoms, 4×4×4 k-mesh): 7 s on 4 vCPUs (AMD EPYC).", "Our DFT code, HSE06 single point with band energies (10 atoms, 3×3×3 k-mesh, bands at 2 k-points): 21 s on 16 vCPUs (AMD EPYC).", "Our DFT code, r²SCAN single point with band energies (10 atoms, 5×5×5 k-mesh, bands at 4 k-points): 6 s on 4 vCPUs (AMD EPYC).", "Our DFT code, r²SCAN DFPT Γ-point phonons, permittivity and Born charges with their ground state (10 atoms, 4×4×4 k-mesh, further k-points of its own for the field's response): 17 s on 16 vCPUs (AMD EPYC).", "pydefect, finite-size charge corrections, 19 runs: 2 to 3 s each on 4 vCPUs, summing to 47 s.", "Its runs, timed or not, include those on the perfect crystal, and the semilocal search for the defect's structures."]}}